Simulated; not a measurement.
{"formula": "La2SiO5", "space_group": "C2/c", "property": "elastic stiffness", "method": {"name": "r²SCAN, from the stresses under strains of about 1% with the atoms relaxed, at 0 K", "program": "dft", "known_error": "In our tests of r²SCAN on semiconductors and insulators without moments, the bulk modulus was typically 6% from the measured one (167 crystals), and the shear modulus 4%, mostly too high (57)."}, "notes": ["The constants are the independent ones, in Voigt's notation, with x along a and y in the plane of a and b.", "The first three moduli are a polycrystal's, as Hill's means of Reuss's and Voigt's bounds, and they give the sound speeds and the Debye temperature. The hydrostatic bulk modulus is a single crystal's, in the limit of zero pressure. The minimum conductivity is Cahill's estimate of what vibrations alone would carry in the same solid fully disordered, at high temperature, and isn't the crystal's.", "An elastically stable crystal can still have unstable vibrations.", "The remaining notes are on the crystal's structure and ground state.", "The gap in r²SCAN is typically 20 to 30% too narrow, by our tests."], "caution": "The crystal's structure or ground state is in some doubt; see the notes after the results.", "values": {"bulk_modulus_GPa": 72.9, "shear_modulus_GPa": 44.4, "young_modulus_GPa": 111, "poisson_ratio": 0.25, "elastically_stable": true, "elastic_constants_GPa": {"C11": 119, "C12": 34.0, "C13": 62.7, "C22": 123, "C23": 28.6, "C33": 185, "C44": 44.0, "C55": 54.3, "C66": 33.2, "C15": 2.2, "C25": 4.1, "C35": 22.7, "C46": 6.0}, "density_g_per_cm3": 5.19, "hydrostatic_bulk_modulus_GPa": 70.5, "bulk_modulus_bounds_GPa": [70.5, 75.3], "shear_modulus_bounds_GPa": [42.5, 46.4], "universal_anisotropy_index": 0.54, "bulk_over_shear_modulus": 1.64, "young_moduli_along_x_y_z_GPa": [92.3, 112, 143], "linear_compressibilities_along_x_y_z_per_TPa": [5.14, 6.1, 2.95], "longitudinal_sound_speed_km_per_s": 5.04, "transverse_sound_speed_km_per_s": 2.93, "mean_sound_speed_km_per_s": 3.25, "debye_temperature_K": 388, "minimum_lattice_thermal_conductivity_W_per_m_K": 0.98}, "structure": {"cell": {"a": 14.846, "b": 7.052, "c": 11.072, "beta": 121.6}, "sites": [["La", "8f", 0.0369, 0.2495, 0.4628], ["La", "8f", 0.1461, 0.1235, 0.8313], ["Si", "8f", 0.1787, 0.4153, 0.3126], ["O", "8f", 0.0167, 0.0891, 0.8947], ["O", "8f", 0.0964, 0.5143, 0.1589], ["O", "8f", 0.118, 0.2203, 0.3124], ["O", "8f", 0.1913, 0.4448, 0.9386], ["O", "8f", 0.2067, 0.13, 0.6649]], "relaxed_in": "r²SCAN", "starting_structure": "a calculated one from the Alexandria database"}, "ground_state": {"method": "r²SCAN", "program": "dft", "energy_above_hull_meV_per_atom": 23, "magnetic_order": "none"}, "notes_on_the_results": {"notes": ["The remaining notes are on the crystal's structure and ground state.", "The crystal lies 23 meV per atom above another structure of this formula, one from the Materials Project in space group P2_1/c."]}, "run_times": {"this_property": ["r²SCAN relaxation in a fixed cell for the elastic constants, 9 runs (32 atoms, 45 k-points): from 15 s (3 steps) to 2.4 min (6 steps) on 16 vCPUs, summing to 6.2 min."]}}